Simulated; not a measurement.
{"formula": "CsRb2KBr4", "space_group": "P2/m", "property": "orbital make-up of the electronic states", "method": {"name": "r²SCAN+rVV10, with Löwdin's projections of the states", "program": "our DFT code", "known_error": "In our tests on 61 crystals, our DFT code and VASP agreed within 0.05 eV on a centre and 1 point on a share nine times in ten, but another choice of orbitals often changes a share by 10 to 60% of itself, and typically moves a centre by 0.1 eV, or by 0.3 for an early metal's d and 0.7 for a metal's p."}, "notes": ["Our DFT code projects the states on free atoms' orbitals, made orthogonal by Löwdin's method, and our own script averages over energy, so counts and shares are approximate.", "A shell's centre is the mean energy of the middle 80% of its filled states, over all its element's atoms, and its marks are the means around their 10% and 90% points. Its count includes its share of the bonds, so a formally empty shell has one too.", "Energies are from the valence-band top, and states are counted down to −17 eV. A shell may have gaps between its marks, so its centre is a mean and needn't be a level. Weight in a distant band can pull a mark far out, and the centre too.", "The shares of the highest filled and the lowest empty state are means over any states that are degenerate with them. Those within 0.3 eV can differ, since a flatter band nearby can outweigh that state.", "The empty d shell of Cs isn't projected on, so the other atoms' shares take in part of that weight.", "These states are calculated without spin–orbit coupling, which would split Br 4p, Cs 5p and Rb 4p.", "The remaining notes are on the crystal's structure and ground state.", "The gap of a halide in r²SCAN+rVV10 is typically 25 to 35% too narrow, by our tests."], "caution": "Some of these results are doubtful; see the notes after them.", "structure": {"cell": {"a": 8.413, "b": 4.856, "c": 8.457, "beta": 109.36}, "sites": [["Cs", "1a", 0, 0, 0], ["Rb", "1e", 0.5, 0.5, 0], ["Rb", "1g", 0.5, 0, 0.5], ["K", "1f", 0, 0.5, 0.5], ["Br", "2m", 0.247, 0, 0.7367], ["Br", "2n", 0.2564, 0.5, 0.2655]], "relaxed_in": "r²SCAN+rVV10", "starting_structure": "a calculated one from the Alexandria database"}, "values": {"filled_shells": {"Cs 5p": {"electrons_per_atom": 6.0, "centre_eV": -6.15, "lower_mark_eV": -6.2, "upper_mark_eV": -6.0}, "Rb 4p": {"electrons_per_atom": 6.0, "centre_eV": -8.77, "lower_mark_eV": -9.0, "upper_mark_eV": -8.5}, "K 3p": {"electrons_per_atom": 6.0, "centre_eV": -11.69, "lower_mark_eV": -11.8, "upper_mark_eV": -11.6}, "Br 4p": {"electrons_per_atom": 5.8, "centre_eV": -0.41, "lower_mark_eV": -0.8, "upper_mark_eV": -0.1}}, "shares_within_0.3_eV_of_the_valence_band_top_percent": {"Br 4p": 97, "the rest": 3}, "shares_within_0.3_eV_of_the_conduction_band_bottom_percent": {"Br 4p": 2, "the rest": 98}, "shares_of_the_highest_filled_state_percent": {"Br 4p": 98, "the rest": 2}, "shares_of_the_lowest_empty_state_percent": {"the rest": 100}}, "ground_state": {"method": "r²SCAN+rVV10", "program": "our DFT code", "energy_above_hull_meV_per_atom": 26, "magnetic_order": "none"}, "notes_on_the_results": {"notes": ["The highest energy at which Cs 5p holds most of the states is −6.02 eV, and the next band begins 4.95 eV above that. The highest energy at which Rb 4p holds most of the states is −8.47 eV, and the next band begins 2.20 eV above that. The highest energy at which K 3p holds most of the states is −11.62 eV, and the next band begins 2.60 eV above that.", "The rest of the states lies in shells that aren't named, such as most elements' outer s, or in no orbital, as between the atoms. At the conduction-band bottom it is so large that the named shells are a poor description. Most metals' empty p shells aren't projected on, so their neighbours' counts and shares take in part of that weight."]}, "run_times": {"this_property": ["Our DFT code, r²SCAN+rVV10 single point with density of states (8 atoms, 80 k-points, 588-point k-mesh for the density of states): 22 s on 16 vCPUs (Intel Xeon)."]}}